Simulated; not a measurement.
{"formula": "Sc8Te", "space_group": "I4/mmm", "property": "optical response and colour of a metal", "method": {"name": "r²SCAN", "program": "dft", "known_error": "In our tests on 21 metals, its reflectance near 633 nm missed the measured one by 4 percentage points in the median, but by 19 to 28 in copper, TiN and AuAl₂, and in an earlier test by 38 in VN."}, "notes": ["The spectrum is that of independent particles, without local fields or spin–orbit coupling. The free electrons' damping isn't calculated, but taken as 0.1 eV. The transitions between bands are smeared by 0.1 eV, and their lifetimes, which would smooth peaks and dips, are left out.", "A reflectance is a flat surface's at normal incidence, and the colour is that of its mirror reflection in daylight. They and ε are means over polarisations. The film is free-standing and has that mean ε, and the sunlight is AM1.5G. The sphere is far smaller than the wavelength, and a value for a range is a mean over photon energy.", "These are the figures of the magnetic order that is given, and can change much with that order. The plasma energy and colour can be far off if the moments are false.", "The lowest plasmon is taken as the first energy at which ε₁ rises through zero with an ε₂ under 2, or under 5 if that zero is sharp. The strongest peak of energy loss can lie far higher. Over 8 eV ε₁ often grazes zero, so the plasmon can be many eV wide, and another zero could have counted. Its energy hasn't been tested against measurement."], "caution": "The crystal's structure or ground state is in some doubt; see the notes after the results.", "structure": {"cell": {"a": 10.008, "c": 4.321}, "sites": [["Sc", "8h", 0.3355, 0.3355, 0], ["Sc", "8i", 0.3375, 0, 0], ["Te", "2a", 0, 0, 0]], "relaxed_in": "r²SCAN", "starting_structure": "a calculated one from the Alexandria database"}, "values": {"unscreened_plasma_energy_of_free_electrons_eV": 1.75, "polarisation_of_plasmon_and_onset": "none, as they are those of the mean ε", "lowest_plasmon_eV": 13.99, "interband_onset_eV": null, "reflectance_percent": {"450 nm": 43, "550 nm": 49, "633 nm": 52, "650 nm": 53}, "permittivity_at_633_nm": {"ε1": -2.6, "ε2": 14}, "interband_ε2": {"0.5 eV": 76, "0.75 eV": 46, "1 eV": 35, "1.25 eV": 24, "1.5 eV": 18, "2 eV": 14, "3 eV": 9.9, "5 eV": 5.4}, "plasmonic_quality_−ε1/ε2_at_633_nm": 0.18, "colour_CIELAB": {"L*": 76, "a*": -2, "b*": 7, "C*": 7}, "sunlight_absorbed_by_an_opaque_piece_percent": 44, "daylight_through_a_10_nm_film_percent": 33, "width_of_hyperbolic_range_eV": 0.0, "absorption_of_a_small_sphere_in_water_um2_per_um3": {"400 to 700 nm": 22, "700 to 1350 nm": 6.7}, "mean_interband_ε2_from_800_to_2500_nm": 36}, "ground_state": {"method": "r²SCAN", "program": "dft", "energy_above_hull_meV_per_atom": 135, "magnetic_order": "ferrimagnetic", "kind_of_order_is_decided_in_this_method": false}, "notes_on_the_results": {"notes": ["The free electrons' plasma energy is 1.75 eV (1.7 across c and 1.8 along c). With the transitions between bands, the lowest plasmon lies at 13.99 eV, where the mean ε₁ rises through zero and ε₂, with the free electrons' part, is 0.31.", "The mean ε₂ of the transitions between bands is already over 1 at 0.3 eV, the lowest energy that is looked at, so no onset is given. A clear window, in which it stays under 1 just above the plasmon, is looked for only where the plasmon lies under 5 eV.", "At 633 nm, by axis, ε is −4.0 + 16i across c and 0.10 + 11i along c. Depending on the polarisation, it reflects 55% across c and 44% along c, a contrast of 12 points by the unrounded values.", "The absorption of a small sphere of it in water has no strong, clear peak between 0.5 and 5 eV, but rises to 86 μm² per μm³ by 5 eV. The sphere's plasmon needs ε₁ near −3.5 and a small ε₂.", "From 2.57 eV to 3.12 eV, ε₁ is negative for one polarisation and positive for another, and that is the widest of several such stretches. But to count as hyperbolic it has to be larger in size than ε₂ in both, and no such range is 0.05 eV wide. Within that stretch it comes nearest at 2.72 eV, where ε is −1.2 + 9.0i across c and 0.96 + 11i along c.", "The remaining notes are on the crystal's structure and ground state.", "Started from a learned potential's guess instead, DFT relaxes the crystal into another form, with space group I4/mmm and 24.36 Å³ per atom, which is 11 meV per atom lower.", "Another structure of this formula, one built by analogy with a form of Lu₈Te, in space group P-62m, lies 122 meV per atom below the crystal.", "The magnetic order is undecided, since the lowest states are too close to rank with confidence. DFT often gives a metal weak moments that the real one lacks, so this one's may not be real."]}, "run_times": {"this_property": ["r²SCAN single point with independent-particle optics (9 atoms, 648 k-points, 155 bands, k·p interpolation between the k-points, spin-polarised): 88 s on 16 vCPUs (AMD EPYC)."]}}